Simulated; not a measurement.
{"formula": "C8H6Br4", "space_group": "P-1", "property": "orbital make-up of the electronic states", "method": {"name": "r²SCAN+rVV10, with Löwdin's projections of the states", "program": "our DFT code", "known_error": "In our tests on 61 crystals, our DFT code and VASP agreed within 0.05 eV on a centre and 1 point on a share nine times in ten, but another choice of orbitals often changes a share by 10 to 60% of itself, and typically moves a centre by 0.1 eV, or by 0.3 for an early metal's d and 0.7 for a metal's p."}, "notes": ["Our DFT code projects the states on free atoms' orbitals, made orthogonal by Löwdin's method, and our own script averages over energy, so counts and shares are approximate.", "A shell's centre is the mean energy of the middle 80% of its filled states, over all its element's atoms, and its marks are the means around their 10% and 90% points. Its count includes its share of the bonds, so a formally empty shell has one too.", "Energies are from the valence-band top, and states are counted down to −12 eV, or −17 for C 2p and Br 4p. A shell may have gaps between its marks, so its centre is a mean and needn't be a level. Weight in a distant band can pull a mark far out, and the centre too.", "The shares of the highest filled and the lowest empty state are means over any states that are degenerate with them. Those within 0.3 eV can differ, since a flatter band nearby can outweigh that state.", "The rest of the states lies in shells that aren't named, such as most elements' outer s, or in no orbital, as between the atoms.", "These states are calculated without spin–orbit coupling, which would split Br 4p.", "The remaining notes are on the crystal's structure and ground state.", "In a crystal of molecules, the gap in r²SCAN+rVV10 was typically 35 to 45% narrower than by G₀W₀ in our tests."], "values": {"filled_shells": {"C 2p": {"electrons_per_atom": 3.1, "centre_eV": null, "lower_mark_eV": null, "upper_mark_eV": -0.7}, "H 1s": {"electrons_per_atom": 0.7, "centre_eV": -5.6, "lower_mark_eV": -10.1, "upper_mark_eV": -2.5}, "Br 4p": {"electrons_per_atom": 5.1, "centre_eV": -1.79, "lower_mark_eV": -5.1, "upper_mark_eV": -0.5}}, "shares_within_0.3_eV_of_the_valence_band_top_percent": {"C 2p": 68, "Br 4p": 31}, "shares_within_0.3_eV_of_the_conduction_band_bottom_percent": {"C 2p": 55, "Br 4p": 29, "H 1s": 1, "the rest": 15}, "shares_of_the_highest_filled_state_percent": {"C 2p": 86, "Br 4p": 14}, "shares_of_the_lowest_empty_state_percent": {"C 2p": 60, "Br 4p": 26, "H 1s": 1, "the rest": 14}}, "structure": {"cell": {"a": 6.963, "b": 7.533, "c": 10.415, "alpha": 108.97, "beta": 97.16, "gamma": 90.1}, "sites": [["C", "2i", 0.1658, 0.4266, 0.1892], ["C", "2i", 0.1839, 0.056, 0.2444], ["C", "2i", 0.2045, 0.4102, 0.3283], ["C", "2i", 0.2203, 0.2396, 0.3557], ["C", "2i", 0.2313, 0.5787, 0.4382], ["C", "2i", 0.2674, 0.2426, 0.4904], ["C", "2i", 0.275, 0.5796, 0.5719], ["C", "2i", 0.2949, 0.4104, 0.5979], ["H", "2i", 0.1461, 0.0629, 0.1423], ["H", "2i", 0.1646, 0.572, 0.1925], ["H", "2i", 0.2181, 0.7104, 0.4174], ["H", "2i", 0.2823, 0.11, 0.5098], ["H", "2i", 0.2952, 0.7119, 0.6555], ["H", "2i", 0.3321, 0.4107, 0.7022], ["Br", "2i", 0.0356, 0.0835, 0.7259], ["Br", "2i", 0.0919, 0.6777, 0.9086], ["Br", "2i", 0.3679, 0.3172, 0.0748], ["Br", "2i", 0.4157, 0.9038, 0.2305]], "relaxed_in": "r²SCAN+rVV10", "starting_structure": "a measured one from the Crystallography Open Database"}, "ground_state": {"method": "r²SCAN+rVV10", "program": "our DFT code", "energy_above_hull_meV_per_atom": 167, "magnetic_order": "none"}, "notes_on_the_results": {"notes": ["Part of C 2p lies far down, among the s bands, which pull its lower mark down to −11.8 eV, and can pull its centre too, which comes out at −5.11 eV, so neither is given as a value.", "The remaining notes are on the crystal's structure and ground state.", "Its volume ends 5% smaller than in the measured structure from which it began. The calculation leaves out thermal and zero-point expansion."]}, "run_times": {"this_property": ["Our DFT code, r²SCAN+rVV10 single point with density of states (36 atoms, 48 k-points, 384-point k-mesh for the density of states): 1.9 min on 16 vCPUs (Intel Xeon)."]}}